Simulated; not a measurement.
{"material": "amorphous Be₀.₈Sr₀.₂O₁ on 4H-SiC", "family": "amorphous insulators on GaN and silicon carbide", "design": {"channel": "4H-SiC", "host": "Be", "guest": "Sr", "share": 0.2, "nitrogen": 0}, "what": "one periodic stack of amorphous Be₀.₈Sr₀.₂O₁ and 4H-SiC(0001), with two interfaces", "formula": "Be52Sr13C120H24O77Si120", "method": "Quenched from the melt with the learned potential PET-MAD, and partly relaxed in r²SCAN with the channel's inner planes held. The barriers use this stack's line-up, HSE06 edges for the channel, and dielectric-dependent PBE0 edges for the vibrating glass. The channel is two mirrored halves, whose backs are capped with hydrogen and face each other across a gap.", "check_against_measurements": {"summary": "Barriers for holes were compared with 18 photoemission values from three groups, mostly of simple oxides on GaN. A change of insulator within one group's values was 0.63 eV off, against 1.03 eV for predicting no change, but among the metal oxides alone it was hardly better than predicting no change. Barriers for electrons failed the same check (1.6 eV off, no better than no change), and oxynitrides, the interface's own dipole and the other properties are unchecked.", "properties": {"barrier for holes": {"bar": "missed, with an error in a change of 0.63 eV, where 0.5 was allowed and predicting no change gives 1.03", "least_change_taken_as_resolved": "0.65 eV"}}, "failed": {"barrier for electrons": "an error in a change of 1.63 eV, against a bar of 0.50 and 1.60 for predicting no change"}}, "known_limit": "Against 12 measured cases on GaN and SiC, ten of this method's conduction edges were within about 0.8 eV, as often high as low. MgO's was about 3 eV too low, and that of an oxide of Al and Ti 1.5 eV too high. So a change in the barrier for electrons between insulators was no better than predicting none.", "caveats": ["By our own rule, a cell is partly crystallised if its cations' strongest Bragg peak is over half a perfect crystal's. Glassy ones have 0.15 to 0.4 of it, and some lie between.", "The hybrid's gaps of these glasses can miss those of real films by about 2 eV either way. Silica's is 9.9 eV against a measured 8.9 (Afanas'ev and Stesmans, 2000), and MgO's barriers on GaN are 2.3 eV for holes and 0.1 for electrons, against a measured 1.2 and 2.8 (Supardan and colleagues, 2019)."], "quench_ps": 13.8, "partly_crystallised": false, "strongest_bragg_peak_of_the_cations": 0.116, "barriers_ev": {"electrons": 1.975, "holes": 2.073}, "r2scan_gap_at_one_k_point_ev": 2.117, "largest_force_left_ev_angstrom": 0.082, "structure_from_learned_potential": {"lattice_angstrom": [[9.228, 5.328, 0.0], [-9.228, 5.328, 0.0], [0.0, 0.0, 45.732]], "sites_fractional": [["Si", 0.0037, 0.5056, 0.6], ["Si", 0.1683, 0.8336, 0.5971], ["Si", 0.0029, 0.0028, 0.5987], ["Si", 0.1696, 0.3322, 0.6008], ["Si", 0.3396, 0.674, 0.6009], ["Si", 0.3319, 0.1629, 0.5985], ["Si", 0.5032, 0.5024, 0.6003], ["Si", 0.6668, 0.8331, 0.5986], ["Si", 0.5042, 0.0019, 0.598], ["Si", 0.67, 0.3379, 0.5995], ["Si", 0.8378, 0.6672, 0.5989], ["Si", 0.8307, 0.1686, 0.6013], ["C", 0.1705, 0.6679, 0.5854], ["C", 0.3363, 0.0, 0.585], ["C", 0.1691, 0.1678, 0.5846], ["C", 0.3354, 0.5029, 0.5874], ["C", 0.5035, 0.8362, 0.5846], ["C", 0.4998, 0.3335, 0.5868], ["C", 0.67, 0.6674, 0.5858], ["C", 0.8338, 0.0025, 0.5867], ["C", 0.6679, 0.1706, 0.5856], ["C", 0.8358, 0.5012, 0.5851], ["C", 0.0008, 0.8345, 0.5851], ["C", 0.0012, 0.3346, 0.5878], ["Si", 0.1674, 0.6664, 0.5442], ["Si", 0.3339, 1.0, 0.5437], ["Si", 0.1671, 0.1671, 0.5439], ["Si", 0.3335, 0.5005, 0.5451], ["Si", 0.5003, 0.8335, 0.5439], ["Si", 0.4997, 0.3335, 0.5446], ["Si", 0.6671, 0.6666, 0.5443], ["Si", 0.8332, 0.0008, 0.5446], ["Si", 0.6672, 0.1676, 0.5442], ["Si", 0.8337, 0.5, 0.5441], ["Si", 0.9996, 0.8333, 0.5439], ["Si", 0.0, 0.3334, 0.5452], ["C", 0.1667, 0.5, 0.5305], ["C", 0.3333, 0.8333, 0.5305], ["C", 0.1667, 1.0, 0.5305], ["C", 0.3333, 0.3333, 0.5305], ["C", 0.5, 0.6667, 0.5305], ["C", 0.5, 0.1667, 0.5305], ["C", 0.6667, 0.5, 0.5305], ["C", 0.8333, 0.8333, 0.5305], ["C", 0.6667, 1.0, 0.5305], ["C", 0.8333, 0.3333, 0.5305], ["C", 0.0, 0.6667, 0.5305], ["C", 0.0, 0.1667, 0.5305], ["Si", 0.1667, 0.5, 0.4891], ["Si", 0.3333, 0.8333, 0.4891], ["Si", 0.1667, 1.0, 0.4891], ["Si", 0.3333, 0.3333, 0.4891], ["Si", 0.5, 0.6667, 0.4891], ["Si", 0.5, 0.1667, 0.4891], ["Si", 0.6667, 0.5, 0.4891], ["Si", 0.8333, 0.8333, 0.4891], ["Si", 0.6667, 1.0, 0.4891], ["Si", 0.8333, 0.3333, 0.4891], ["Si", 0.0, 0.6667, 0.4891], ["Si", 0.0, 0.1667, 0.4891], ["C", 0.1667, 0.6667, 0.4753], ["C", 0.3333, 0.0, 0.4753], ["C", 0.1667, 0.1667, 0.4753], ["C", 0.3333, 0.5, 0.4753], ["C", 0.5, 0.8333, 0.4753], ["C", 0.5, 0.3333, 0.4753], ["C", 0.6667, 0.6667, 0.4753], ["C", 0.8333, 0.0, 0.4753], ["C", 0.6667, 0.1667, 0.4753], ["C", 0.8333, 0.5, 0.4753], ["C", 0.0, 0.8333, 0.4753], ["C", 0.0, 0.3333, 0.4753], ["Si", 0.1667, 0.6667, 0.434], ["Si", 0.3333, 0.0, 0.434], ["Si", 0.1667, 0.1667, 0.434], ["Si", 0.3333, 0.5, 0.434], ["Si", 0.5, 0.8333, 0.434], ["Si", 0.5, 0.3333, 0.434], ["Si", 0.6667, 0.6667, 0.434], ["Si", 0.8333, 0.0, 0.434], ["Si", 0.6667, 0.1667, 0.434], ["Si", 0.8333, 0.5, 0.434], ["Si", 0.0, 0.8333, 0.434], ["Si", 0.0, 0.3333, 0.434], ["C", 1.0, 0.5, 0.4204], ["C", 0.1667, 0.8333, 0.4204], ["C", 0.0, 0.0, 0.4204], ["C", 0.1667, 0.3333, 0.4204], ["C", 0.3333, 0.6667, 0.4204], ["C", 0.3333, 0.1667, 0.4204], ["C", 0.5, 0.5, 0.4204], ["C", 0.6667, 0.8333, 0.4204], ["C", 0.5, 1.0, 0.4204], ["C", 0.6667, 0.3333, 0.4204], ["C", 0.8333, 0.6667, 0.4204], ["C", 0.8333, 0.1667, 0.4204], ["Si", 1.0, 0.5, 0.379], ["Si", 0.1667, 0.8333, 0.379], ["Si", 0.0, 0.0, 0.379], ["Si", 0.1667, 0.3333, 0.379], ["Si", 0.3333, 0.6667, 0.379], ["Si", 0.3333, 0.1667, 0.379], ["Si", 0.5, 0.5, 0.379], ["Si", 0.6667, 0.8333, 0.379], ["Si", 0.5, 1.0, 0.379], ["Si", 0.6667, 0.3333, 0.379], ["Si", 0.8333, 0.6667, 0.379], ["Si", 0.8333, 0.1667, 0.379], ["C", 0.1667, 0.6667, 0.3652], ["C", 0.3333, 0.0, 0.3652], ["C", 0.1667, 0.1667, 0.3652], ["C", 0.3333, 0.5, 0.3652], ["C", 0.5, 0.8333, 0.3652], ["C", 0.5, 0.3333, 0.3652], ["C", 0.6667, 0.6667, 0.3652], ["C", 0.8333, 0.0, 0.3652], ["C", 0.6667, 0.1667, 0.3652], ["C", 0.8333, 0.5, 0.3652], ["C", 0.0, 0.8333, 0.3652], ["C", 0.0, 0.3333, 0.3652], ["H", 0.1667, 0.6667, 0.3418], ["H", 0.3333, 0.0, 0.3418], ["H", 0.1667, 0.1667, 0.3418], ["H", 0.3333, 0.5, 0.3418], ["H", 0.5, 0.8333, 0.3418], ["H", 0.5, 0.3333, 0.3418], ["H", 0.6667, 0.6667, 0.3418], ["H", 0.8333, 0.0, 0.3418], ["H", 0.6667, 0.1667, 0.3418], ["H", 0.8333, 0.5, 0.3418], ["H", 0.0, 0.8333, 0.3418], ["H", 0.0, 0.3333, 0.3418], ["Si", 0.9976, 0.5014, 0.0079], ["Si", 0.1588, 0.8374, 0.001], ["Si", 0.0005, 0.0045, 0.9999], ["Si", 0.1666, 0.3349, 0.9996], ["Si", 0.3328, 0.6667, 0.0004], ["Si", 0.3328, 0.1678, 0.9999], ["Si", 0.4938, 0.5025, 0.9981], ["Si", 0.6644, 0.8379, 0.9976], ["Si", 0.4904, 0.9948, 0.9975], ["Si", 0.6669, 0.3344, 0.9979], ["Si", 0.8302, 0.6725, 0.9996], ["Si", 0.8335, 0.1647, 0.9992], ["C", 0.1649, 0.6706, 0.0132], ["C", 0.329, 0.9996, 0.0138], ["C", 0.1667, 0.1699, 0.0139], ["C", 0.3294, 0.4994, 0.0142], ["C", 0.4972, 0.8339, 0.0134], ["C", 0.5004, 0.3363, 0.012], ["C", 0.6623, 0.6677, 0.0124], ["C", 0.8332, 0.0008, 0.0136], ["C", 0.6642, 0.1651, 0.0116], ["C", 0.8313, 0.5032, 0.0134], ["C", 0.9952, 0.8364, 0.0146], ["C", 0.999, 0.3343, 0.0136], ["Si", 0.1674, 0.6683, 0.0558], ["Si", 0.333, 0.0002, 0.0549], ["Si", 0.167, 0.1673, 0.055], ["Si", 0.3334, 0.4997, 0.0551], ["Si", 0.5003, 0.8338, 0.0545], ["Si", 0.4999, 0.3338, 0.0542], ["Si", 0.6655, 0.6672, 0.0542], ["Si", 0.8328, 0.9994, 0.0547], ["Si", 0.6654, 0.1654, 0.0539], ["Si", 0.832, 0.5004, 0.0557], ["Si", 0.999, 0.8347, 0.0554], ["Si", 0.9999, 0.3325, 0.0558], ["C", 0.1667, 0.5, 0.0687], ["C", 0.3333, 0.8333, 0.0687], ["C", 0.1667, 1.0, 0.0687], ["C", 0.3333, 0.3333, 0.0687], ["C", 0.5, 0.6667, 0.0687], ["C", 0.5, 0.1667, 0.0687], ["C", 0.6667, 0.5, 0.0687], ["C", 0.8333, 0.8333, 0.0687], ["C", 0.6667, 1.0, 0.0687], ["C", 0.8333, 0.3333, 0.0687], ["C", 0.0, 0.6667, 0.0687], ["C", 0.0, 0.1667, 0.0687], ["Si", 0.1667, 0.5, 0.1101], ["Si", 0.3333, 0.8333, 0.1101], ["Si", 0.1667, 1.0, 0.1101], ["Si", 0.3333, 0.3333, 0.1101], ["Si", 0.5, 0.6667, 0.1101], ["Si", 0.5, 0.1667, 0.1101], ["Si", 0.6667, 0.5, 0.1101], ["Si", 0.8333, 0.8333, 0.1101], ["Si", 0.6667, 1.0, 0.1101], ["Si", 0.8333, 0.3333, 0.1101], ["Si", 0.0, 0.6667, 0.1101], ["Si", 0.0, 0.1667, 0.1101], ["C", 0.1667, 0.6667, 0.1239], ["C", 0.3333, 0.0, 0.1239], ["C", 0.1667, 0.1667, 0.1239], ["C", 0.3333, 0.5, 0.1239], ["C", 0.5, 0.8333, 0.1239], ["C", 0.5, 0.3333, 0.1239], ["C", 0.6667, 0.6667, 0.1239], ["C", 0.8333, 0.0, 0.1239], ["C", 0.6667, 0.1667, 0.1239], ["C", 0.8333, 0.5, 0.1239], ["C", 0.0, 0.8333, 0.1239], ["C", 0.0, 0.3333, 0.1239], ["Si", 0.1667, 0.6667, 0.1652], ["Si", 0.3333, 0.0, 0.1652], ["Si", 0.1667, 0.1667, 0.1652], ["Si", 0.3333, 0.5, 0.1652], ["Si", 0.5, 0.8333, 0.1652], ["Si", 0.5, 0.3333, 0.1652], ["Si", 0.6667, 0.6667, 0.1652], ["Si", 0.8333, 0.0, 0.1652], ["Si", 0.6667, 0.1667, 0.1652], ["Si", 0.8333, 0.5, 0.1652], ["Si", 0.0, 0.8333, 0.1652], ["Si", 0.0, 0.3333, 0.1652], ["C", 1.0, 0.5, 0.1788], ["C", 0.1667, 0.8333, 0.1788], ["C", 0.0, 0.0, 0.1788], ["C", 0.1667, 0.3333, 0.1788], ["C", 0.3333, 0.6667, 0.1788], ["C", 0.3333, 0.1667, 0.1788], ["C", 0.5, 0.5, 0.1788], ["C", 0.6667, 0.8333, 0.1788], ["C", 0.5, 1.0, 0.1788], ["C", 0.6667, 0.3333, 0.1788], ["C", 0.8333, 0.6667, 0.1788], ["C", 0.8333, 0.1667, 0.1788], ["Si", 1.0, 0.5, 0.2202], ["Si", 0.1667, 0.8333, 0.2202], ["Si", 0.0, 0.0, 0.2202], ["Si", 0.1667, 0.3333, 0.2202], ["Si", 0.3333, 0.6667, 0.2202], ["Si", 0.3333, 0.1667, 0.2202], ["Si", 0.5, 0.5, 0.2202], ["Si", 0.6667, 0.8333, 0.2202], ["Si", 0.5, 1.0, 0.2202], ["Si", 0.6667, 0.3333, 0.2202], ["Si", 0.8333, 0.6667, 0.2202], ["Si", 0.8333, 0.1667, 0.2202], ["C", 0.1667, 0.6667, 0.234], ["C", 0.3333, 0.0, 0.234], ["C", 0.1667, 0.1667, 0.234], ["C", 0.3333, 0.5, 0.234], ["C", 0.5, 0.8333, 0.234], ["C", 0.5, 0.3333, 0.234], ["C", 0.6667, 0.6667, 0.234], ["C", 0.8333, 0.0, 0.234], ["C", 0.6667, 0.1667, 0.234], ["C", 0.8333, 0.5, 0.234], ["C", 0.0, 0.8333, 0.234], ["C", 0.0, 0.3333, 0.234], ["H", 0.1667, 0.6667, 0.2574], ["H", 0.3333, 0.0, 0.2574], ["H", 0.1667, 0.1667, 0.2574], ["H", 0.3333, 0.5, 0.2574], ["H", 0.5, 0.8333, 0.2574], ["H", 0.5, 0.3333, 0.2574], ["H", 0.6667, 0.6667, 0.2574], ["H", 0.8333, 0.0, 0.2574], ["H", 0.6667, 0.1667, 0.2574], ["H", 0.8333, 0.5, 0.2574], ["H", 0.0, 0.8333, 0.2574], ["H", 0.0, 0.3333, 0.2574], ["Be", 0.8564, 0.6022, 0.8991], ["O", 0.8206, 0.9227, 0.7298], ["O", 0.6076, 0.5435, 0.8351], ["O", 0.3826, 0.841, 0.8789], ["O", 0.3658, 0.7053, 0.6358], ["Be", 0.9812, 0.7348, 0.9477], ["O", 0.6241, 0.686, 0.6836], ["O", 0.9479, 0.4967, 0.7222], ["O", 0.9965, 0.7017, 0.9163], ["O", 0.6496, 0.8184, 0.6348], ["Be", 0.5773, 0.05, 0.8096], ["Be", 0.3164, 0.1184, 0.8301], ["Be", 0.6233, 0.0405, 0.7618], ["O", 0.1577, 0.0386, 0.8192], ["O", 0.8532, 0.7055, 0.7218], ["O", 0.1714, 0.3075, 0.6359], ["O", 0.6122, 0.9236, 0.789], ["O", 0.972, 0.2434, 0.8595], ["Be", 0.3959, 0.9419, 0.8538], ["O", 0.5102, 0.9933, 0.733], ["Be", 0.8319, 0.2539, 0.8409], ["O", 0.863, 0.688, 0.8095], ["O", 0.5713, 0.1384, 0.782], ["O", 0.0251, 0.2092, 0.9171], ["Sr", 0.7044, 0.3114, 0.7383], ["O", 0.7794, 0.1372, 0.7477], ["O", 0.1915, 0.1729, 0.7689], ["Be", 0.0169, 0.9972, 0.8002], ["O", 0.0176, 0.0155, 0.634], ["O", 0.8401, 0.6815, 0.9642], ["Be", 0.1571, 0.1591, 0.6461], ["Be", 0.9744, 0.47, 0.8088], ["O", 0.7447, 0.5045, 0.6851], ["Sr", 0.9363, 0.3549, 0.6767], ["Be", 0.5742, 0.6688, 0.8446], ["O", 0.6878, 0.3515, 0.9634], ["Be", 0.4945, 0.7895, 0.8791], ["O", 0.7075, 0.4932, 0.9111], ["Sr", 0.0925, 0.9183, 0.8772], ["Sr", 0.4632, 0.3268, 0.6792], ["O", 0.6424, 0.878, 0.8947], ["Be", 0.9969, 0.156, 0.9503], ["O", 0.7975, 0.3752, 0.852], ["O", 0.234, 0.0122, 0.9206], ["O", 0.1318, 0.8375, 0.9651], ["Be", 0.8487, 0.0758, 0.7278], ["Be", 0.2766, 0.6547, 0.7323], ["Sr", 0.711, 0.7673, 0.7751], ["Be", 0.435, 0.1373, 0.7695], ["O", 0.2785, 0.3418, 0.7184], ["O", 0.0077, 0.5319, 0.6354], ["O", 0.0251, 0.025, 0.9634], ["Be", 0.751, 0.9872, 0.82], ["O", 0.5135, 0.0028, 0.6347], ["Be", 0.4636, 0.8143, 0.805], ["O", 0.6492, 0.4793, 0.7815], ["O", 0.4156, 0.9117, 0.8208], ["Be", 0.9132, 0.5331, 0.8515], ["O", 0.8041, 0.1665, 0.637], ["Sr", 0.2694, 0.7808, 0.9269], ["Be", 0.1515, 0.0133, 0.7565], ["O", 0.1644, 0.8345, 0.6332], ["Be", 0.5332, 0.4356, 0.7563], ["O", 0.098, 0.9721, 0.723], ["Be", 0.5579, 0.0108, 0.7002], ["Be", 0.654, 0.1391, 0.6514], ["O", 0.5291, 0.2155, 0.9189], ["Be", 0.4076, 0.5024, 0.7288], ["Sr", 0.8573, 0.9206, 0.676], ["Sr", 0.0264, 0.2682, 0.7671], ["O", 0.7, 0.0933, 0.8335], ["Sr", 0.6426, 0.6814, 0.9265], ["O", 0.9152, 0.9872, 0.8802], ["Be", 0.3823, 0.1283, 0.9333], ["O", 0.4665, 0.9792, 0.9626], ["Be", 0.8155, 0.563, 0.7887], ["Be", 0.1842, 0.0287, 0.6961], ["Sr", 0.2206, 0.5, 0.853], ["O", 0.4077, 0.2707, 0.8141], ["O", 0.8705, 0.6453, 0.8654], ["Be", 0.0294, 0.5402, 0.751], ["Be", 0.1376, 0.2281, 0.7037], ["O", 0.5241, 0.516, 0.6362], ["Be", 0.1512, 0.3528, 0.9279], ["O", 0.8645, 0.1662, 0.9644], ["O", 0.4684, 0.5089, 0.9628], ["Be", 0.6422, 0.3626, 0.9324], ["O", 0.9959, 0.9019, 0.7718], ["Be", 0.2412, 0.2282, 0.8027], ["O", 0.3113, 0.1358, 0.6348], ["Be", 0.268, 0.9799, 0.6494], ["Be", 0.3476, 0.9222, 0.7398], ["Be", 0.495, 0.8486, 0.649], ["Sr", 0.1373, 0.7966, 0.8], ["O", 0.2388, 0.7739, 0.7254], ["O", 0.6452, 0.1612, 0.6846], ["O", 0.5313, 0.8729, 0.6826], ["Be", 0.0078, 0.2244, 0.8257], ["O", 0.1558, 0.3276, 0.9636], ["Be", 0.7578, 0.9069, 0.8709], ["Be", 0.1682, 0.0127, 0.951], ["O", 0.1838, 0.548, 0.7582], ["Be", 0.3353, 0.5258, 0.95], ["O", 0.4044, 0.6438, 0.7202], ["O", 0.9331, 0.3143, 0.8104], ["O", 0.0392, 0.6992, 0.6818], ["O", 0.2732, 0.9656, 0.6828], ["Be", 0.972, 0.1492, 0.8851], ["O", 0.3186, 0.1498, 0.9644], ["O", 0.9162, 0.0573, 0.8088], ["O", 0.4519, 0.2649, 0.7491], ["O", 0.8494, 0.6578, 0.6353], ["O", 0.6771, 0.3493, 0.6358], ["O", 0.4663, 0.6421, 0.8679], ["Be", 0.9366, 0.8685, 0.735], ["O", 0.7026, 0.8306, 0.8389], ["O", 0.1742, 0.1478, 0.6797], ["O", 0.9802, 0.1903, 0.7082], ["Be", 0.0306, 0.6846, 0.6484], ["Sr", 0.6661, 0.0608, 0.9298], ["O", 0.9378, 0.5287, 0.779], ["O", 0.0532, 0.5839, 0.8334], ["Be", 0.5438, 0.4275, 0.8098], ["Be", 0.5199, 0.7376, 0.6976], ["O", 0.566, 0.5148, 0.7261], ["O", 0.3888, 0.6529, 0.8028], ["O", 0.1732, 0.3131, 0.8153], ["Be", 0.909, 0.6093, 0.7046], ["Be", 0.3122, 0.2883, 0.7494], ["O", 0.6659, 0.8511, 0.9628], ["Be", 0.5901, 0.6659, 0.6508], ["Sr", 0.5661, 0.317, 0.8698], ["O", 0.3173, 0.6479, 0.9653], ["Be", 0.3167, 0.5454, 0.7787], ["Be", 0.7802, 0.6455, 0.8379], ["O", 0.2917, 0.9887, 0.7629], ["O", 0.3892, 0.4602, 0.765], ["Be", 0.1805, 0.8063, 0.697], ["Be", 0.6978, 0.6113, 0.7057], ["O", 0.272, 0.4963, 0.9186], ["Be", 0.7549, 0.5048, 0.6517], ["O", 0.3604, 0.0659, 0.8564]]}, "structure_after_r2scan": {"lattice_angstrom": [[9.228, 5.328, 0.0], [-9.228, 5.328, 0.0], [0.0, 0.0, 45.732]], "sites_fractional": [["Si", 0.9997, 0.5058, 0.5995], ["Si", 0.1686, 0.8329, 0.5974], ["Si", 0.0036, 0.0011, 0.5991], ["Si", 0.1689, 0.3301, 0.6013], ["Si", 0.3388, 0.6718, 0.6011], ["Si", 0.3337, 0.1618, 0.5983], ["Si", 0.5006, 0.4997, 0.6005], ["Si", 0.666, 0.8302, 0.598], ["Si", 0.5053, 0.0001, 0.5986], ["Si", 0.6692, 0.3343, 0.5998], ["Si", 0.8288, 0.6642, 0.5988], ["Si", 0.8325, 0.1662, 0.6011], ["C", 0.169, 0.6662, 0.5857], ["C", 0.3368, 0.9983, 0.5849], ["C", 0.1693, 0.1665, 0.5849], ["C", 0.3334, 0.5005, 0.5875], ["C", 0.5025, 0.8344, 0.5847], ["C", 0.5003, 0.332, 0.5867], ["C", 0.6656, 0.665, 0.5846], ["C", 0.8347, 0.0005, 0.5865], ["C", 0.6687, 0.1683, 0.5857], ["C", 0.8329, 0.5003, 0.5851], ["C", 0.9991, 0.8314, 0.5859], ["C", 0.0012, 0.3351, 0.5883], ["Si", 0.1673, 0.666, 0.5443], ["Si", 0.3342, 0.9997, 0.5438], ["Si", 0.1673, 0.167, 0.5441], ["Si", 0.3332, 0.5001, 0.5452], ["Si", 0.5002, 0.8333, 0.544], ["Si", 0.5, 0.3332, 0.5447], ["Si", 0.6662, 0.6661, 0.5439], ["Si", 0.8335, 0.0004, 0.5447], ["Si", 0.6671, 0.167, 0.5444], ["Si", 0.833, 0.4998, 0.5441], ["Si", 0.9993, 0.8327, 0.5443], ["Si", 0.0002, 0.3337, 0.5453], ["C", 0.1667, 0.5, 0.5305], ["C", 0.3333, 0.8333, 0.5305], ["C", 0.1667, 1.0, 0.5305], ["C", 0.3333, 0.3333, 0.5305], ["C", 0.5, 0.6667, 0.5305], ["C", 0.5, 0.1667, 0.5305], ["C", 0.6667, 0.5, 0.5305], ["C", 0.8333, 0.8333, 0.5305], ["C", 0.6667, 1.0, 0.5305], ["C", 0.8333, 0.3333, 0.5305], ["C", 0.0, 0.6667, 0.5305], ["C", 0.0, 0.1667, 0.5305], ["Si", 0.1667, 0.5, 0.4891], ["Si", 0.3333, 0.8333, 0.4891], ["Si", 0.1667, 1.0, 0.4891], ["Si", 0.3333, 0.3333, 0.4891], ["Si", 0.5, 0.6667, 0.4891], ["Si", 0.5, 0.1667, 0.4891], ["Si", 0.6667, 0.5, 0.4891], ["Si", 0.8333, 0.8333, 0.4891], ["Si", 0.6667, 1.0, 0.4891], ["Si", 0.8333, 0.3333, 0.4891], ["Si", 0.0, 0.6667, 0.4891], ["Si", 0.0, 0.1667, 0.4891], ["C", 0.1667, 0.6667, 0.4753], ["C", 0.3333, 0.0, 0.4753], ["C", 0.1667, 0.1667, 0.4753], ["C", 0.3333, 0.5, 0.4753], ["C", 0.5, 0.8333, 0.4753], ["C", 0.5, 0.3333, 0.4753], ["C", 0.6667, 0.6667, 0.4753], ["C", 0.8333, 0.0, 0.4753], ["C", 0.6667, 0.1667, 0.4753], ["C", 0.8333, 0.5, 0.4753], ["C", 0.0, 0.8333, 0.4753], ["C", 0.0, 0.3333, 0.4753], ["Si", 0.1667, 0.6667, 0.434], ["Si", 0.3333, 0.0, 0.434], ["Si", 0.1667, 0.1667, 0.434], ["Si", 0.3333, 0.5, 0.434], ["Si", 0.5, 0.8333, 0.434], ["Si", 0.5, 0.3333, 0.434], ["Si", 0.6667, 0.6667, 0.434], ["Si", 0.8333, 0.0, 0.434], ["Si", 0.6667, 0.1667, 0.434], ["Si", 0.8333, 0.5, 0.434], ["Si", 0.0, 0.8333, 0.434], ["Si", 0.0, 0.3333, 0.434], ["C", 1.0, 0.5, 0.4204], ["C", 0.1667, 0.8333, 0.4204], ["C", 0.0, 0.0, 0.4204], ["C", 0.1667, 0.3333, 0.4204], ["C", 0.3333, 0.6667, 0.4204], ["C", 0.3333, 0.1667, 0.4204], ["C", 0.5, 0.5, 0.4204], ["C", 0.6667, 0.8333, 0.4204], ["C", 0.5, 1.0, 0.4204], ["C", 0.6667, 0.3333, 0.4204], ["C", 0.8333, 0.6667, 0.4204], ["C", 0.8333, 0.1667, 0.4204], ["Si", 1.0, 0.5, 0.379], ["Si", 0.1667, 0.8333, 0.379], ["Si", 0.0, 0.0, 0.379], ["Si", 0.1667, 0.3333, 0.379], ["Si", 0.3333, 0.6667, 0.379], ["Si", 0.3333, 0.1667, 0.379], ["Si", 0.5, 0.5, 0.379], ["Si", 0.6667, 0.8333, 0.379], ["Si", 0.5, 1.0, 0.379], ["Si", 0.6667, 0.3333, 0.379], ["Si", 0.8333, 0.6667, 0.379], ["Si", 0.8333, 0.1667, 0.379], ["C", 0.1667, 0.6667, 0.3652], ["C", 0.3333, 0.0, 0.3652], ["C", 0.1667, 0.1667, 0.3652], ["C", 0.3333, 0.5, 0.3652], ["C", 0.5, 0.8333, 0.3652], ["C", 0.5, 0.3333, 0.3652], ["C", 0.6667, 0.6667, 0.3652], ["C", 0.8333, 0.0, 0.3652], ["C", 0.6667, 0.1667, 0.3652], ["C", 0.8333, 0.5, 0.3652], ["C", 0.0, 0.8333, 0.3652], ["C", 0.0, 0.3333, 0.3652], ["H", 0.1667, 0.6667, 0.3418], ["H", 0.3333, 0.0, 0.3418], ["H", 0.1667, 0.1667, 0.3418], ["H", 0.3333, 0.5, 0.3418], ["H", 0.5, 0.8333, 0.3418], ["H", 0.5, 0.3333, 0.3418], ["H", 0.6667, 0.6667, 0.3418], ["H", 0.8333, 0.0, 0.3418], ["H", 0.6667, 0.1667, 0.3418], ["H", 0.8333, 0.5, 0.3418], ["H", 0.0, 0.8333, 0.3418], ["H", 0.0, 0.3333, 0.3418], ["Si", 0.9973, 0.4993, 0.0077], ["Si", 0.1598, 0.8358, 0.0009], ["Si", 0.0006, 0.002, 0.9999], ["Si", 0.1661, 0.3323, 0.9998], ["Si", 0.3325, 0.6644, 1.0], ["Si", 0.333, 0.1661, 0.9997], ["Si", 0.4943, 0.5009, 0.998], ["Si", 0.6645, 0.8356, 0.9975], ["Si", 0.4914, 0.9937, 0.9973], ["Si", 0.667, 0.3329, 0.998], ["Si", 0.8313, 0.6704, 0.9997], ["Si", 0.8326, 0.1627, 0.9991], ["C", 0.1652, 0.6687, 0.0131], ["C", 0.3299, 0.9986, 0.0137], ["C", 0.167, 0.1678, 0.0139], ["C", 0.3296, 0.498, 0.0141], ["C", 0.4971, 0.8321, 0.0131], ["C", 0.5001, 0.3349, 0.0119], ["C", 0.6631, 0.6662, 0.0123], ["C", 0.833, 0.9989, 0.0135], ["C", 0.6641, 0.1637, 0.0116], ["C", 0.8312, 0.5013, 0.0137], ["C", 0.996, 0.8346, 0.0146], ["C", 0.9984, 0.3324, 0.0137], ["Si", 0.1672, 0.6678, 0.0557], ["Si", 0.333, 0.9999, 0.0547], ["Si", 0.1672, 0.167, 0.0549], ["Si", 0.3334, 0.4994, 0.0549], ["Si", 0.5001, 0.8333, 0.0542], ["Si", 0.4997, 0.3335, 0.054], ["Si", 0.6657, 0.6669, 0.054], ["Si", 0.8327, 0.999, 0.0545], ["Si", 0.6654, 0.1649, 0.0538], ["Si", 0.8322, 0.5, 0.0556], ["Si", 0.999, 0.8345, 0.0553], ["Si", 0.9996, 0.3323, 0.0557], ["C", 0.1667, 0.5, 0.0687], ["C", 0.3333, 0.8333, 0.0687], ["C", 0.1667, 1.0, 0.0687], ["C", 0.3333, 0.3333, 0.0687], ["C", 0.5, 0.6667, 0.0687], ["C", 0.5, 0.1667, 0.0687], ["C", 0.6667, 0.5, 0.0687], ["C", 0.8333, 0.8333, 0.0687], ["C", 0.6667, 1.0, 0.0687], ["C", 0.8333, 0.3333, 0.0687], ["C", 0.0, 0.6667, 0.0687], ["C", 0.0, 0.1667, 0.0687], ["Si", 0.1667, 0.5, 0.1101], ["Si", 0.3333, 0.8333, 0.1101], ["Si", 0.1667, 1.0, 0.1101], ["Si", 0.3333, 0.3333, 0.1101], ["Si", 0.5, 0.6667, 0.1101], ["Si", 0.5, 0.1667, 0.1101], ["Si", 0.6667, 0.5, 0.1101], ["Si", 0.8333, 0.8333, 0.1101], ["Si", 0.6667, 1.0, 0.1101], ["Si", 0.8333, 0.3333, 0.1101], ["Si", 0.0, 0.6667, 0.1101], ["Si", 0.0, 0.1667, 0.1101], ["C", 0.1667, 0.6667, 0.1239], ["C", 0.3333, 0.0, 0.1239], ["C", 0.1667, 0.1667, 0.1239], ["C", 0.3333, 0.5, 0.1239], ["C", 0.5, 0.8333, 0.1239], ["C", 0.5, 0.3333, 0.1239], ["C", 0.6667, 0.6667, 0.1239], ["C", 0.8333, 0.0, 0.1239], ["C", 0.6667, 0.1667, 0.1239], ["C", 0.8333, 0.5, 0.1239], ["C", 0.0, 0.8333, 0.1239], ["C", 0.0, 0.3333, 0.1239], ["Si", 0.1667, 0.6667, 0.1652], ["Si", 0.3333, 0.0, 0.1652], ["Si", 0.1667, 0.1667, 0.1652], ["Si", 0.3333, 0.5, 0.1652], ["Si", 0.5, 0.8333, 0.1652], ["Si", 0.5, 0.3333, 0.1652], ["Si", 0.6667, 0.6667, 0.1652], ["Si", 0.8333, 0.0, 0.1652], ["Si", 0.6667, 0.1667, 0.1652], ["Si", 0.8333, 0.5, 0.1652], ["Si", 0.0, 0.8333, 0.1652], ["Si", 0.0, 0.3333, 0.1652], ["C", 1.0, 0.5, 0.1788], ["C", 0.1667, 0.8333, 0.1788], ["C", 0.0, 0.0, 0.1788], ["C", 0.1667, 0.3333, 0.1788], ["C", 0.3333, 0.6667, 0.1788], ["C", 0.3333, 0.1667, 0.1788], ["C", 0.5, 0.5, 0.1788], ["C", 0.6667, 0.8333, 0.1788], ["C", 0.5, 1.0, 0.1788], ["C", 0.6667, 0.3333, 0.1788], ["C", 0.8333, 0.6667, 0.1788], ["C", 0.8333, 0.1667, 0.1788], ["Si", 1.0, 0.5, 0.2202], ["Si", 0.1667, 0.8333, 0.2202], ["Si", 0.0, 0.0, 0.2202], ["Si", 0.1667, 0.3333, 0.2202], ["Si", 0.3333, 0.6667, 0.2202], ["Si", 0.3333, 0.1667, 0.2202], ["Si", 0.5, 0.5, 0.2202], ["Si", 0.6667, 0.8333, 0.2202], ["Si", 0.5, 1.0, 0.2202], ["Si", 0.6667, 0.3333, 0.2202], ["Si", 0.8333, 0.6667, 0.2202], ["Si", 0.8333, 0.1667, 0.2202], ["C", 0.1667, 0.6667, 0.234], ["C", 0.3333, 0.0, 0.234], ["C", 0.1667, 0.1667, 0.234], ["C", 0.3333, 0.5, 0.234], ["C", 0.5, 0.8333, 0.234], ["C", 0.5, 0.3333, 0.234], ["C", 0.6667, 0.6667, 0.234], ["C", 0.8333, 0.0, 0.234], ["C", 0.6667, 0.1667, 0.234], ["C", 0.8333, 0.5, 0.234], ["C", 0.0, 0.8333, 0.234], ["C", 0.0, 0.3333, 0.234], ["H", 0.1667, 0.6667, 0.2574], ["H", 0.3333, 0.0, 0.2574], ["H", 0.1667, 0.1667, 0.2574], ["H", 0.3333, 0.5, 0.2574], ["H", 0.5, 0.8333, 0.2574], ["H", 0.5, 0.3333, 0.2574], ["H", 0.6667, 0.6667, 0.2574], ["H", 0.8333, 0.0, 0.2574], ["H", 0.6667, 0.1667, 0.2574], ["H", 0.8333, 0.5, 0.2574], ["H", 0.0, 0.8333, 0.2574], ["H", 0.0, 0.3333, 0.2574], ["Be", 0.8624, 0.595, 0.8987], ["O", 0.8484, 0.9176, 0.7277], ["O", 0.6199, 0.5304, 0.8323], ["O", 0.3843, 0.8192, 0.8786], ["O", 0.3592, 0.7039, 0.6361], ["Be", 0.9853, 0.7312, 0.9477], ["O", 0.6637, 0.6838, 0.6822], ["O", 0.9863, 0.4906, 0.7237], ["O", 0.0009, 0.6966, 0.9165], ["O", 0.6508, 0.8101, 0.634], ["Be", 0.6022, 0.0448, 0.8104], ["Be", 0.3393, 0.1074, 0.8291], ["Be", 0.6546, 0.0395, 0.763], ["O", 0.1791, 0.0337, 0.8196], ["O", 0.8883, 0.6977, 0.7223], ["O", 0.1684, 0.303, 0.6366], ["O", 0.6459, 0.9238, 0.7888], ["O", 0.9935, 0.2311, 0.86], ["Be", 0.411, 0.9246, 0.8532], ["O", 0.5406, 0.9915, 0.7339], ["Be", 0.8548, 0.2476, 0.8417], ["O", 0.8824, 0.6787, 0.8095], ["O", 0.5985, 0.1341, 0.783], ["O", 0.0284, 0.1988, 0.9176], ["Sr", 0.7279, 0.2996, 0.7352], ["O", 0.8107, 0.1337, 0.7489], ["O", 0.2167, 0.1709, 0.7689], ["Be", 0.0418, 0.9955, 0.7998], ["O", 0.0221, 0.0141, 0.6345], ["O", 0.8441, 0.6791, 0.9643], ["Be", 0.1661, 0.1554, 0.6463], ["Be", 0.0046, 0.4701, 0.8103], ["O", 0.7918, 0.5019, 0.6845], ["Sr", 0.979, 0.3624, 0.6765], ["Be", 0.5628, 0.6497, 0.8369], ["O", 0.6887, 0.3506, 0.9636], ["Be", 0.498, 0.7676, 0.8779], ["O", 0.7141, 0.4862, 0.9109], ["Sr", 0.101, 0.9089, 0.8758], ["Sr", 0.4863, 0.3363, 0.6768], ["O", 0.6452, 0.8602, 0.8936], ["Be", 0.9964, 0.1509, 0.9509], ["O", 0.8194, 0.3661, 0.8543], ["O", 0.2368, 0.0096, 0.9203], ["O", 0.1346, 0.8362, 0.965], ["Be", 0.8798, 0.0727, 0.7289], ["Be", 0.3176, 0.6577, 0.7337], ["Sr", 0.7443, 0.7643, 0.7749], ["Be", 0.4629, 0.1384, 0.7716], ["O", 0.3056, 0.3377, 0.7186], ["O", 0.9918, 0.5366, 0.6356], ["O", 0.0246, 0.0202, 0.9634], ["Be", 0.7751, 0.9823, 0.8194], ["O", 0.5193, 0.0016, 0.6354], ["Be", 0.5061, 0.8106, 0.806], ["O", 0.681, 0.467, 0.7798], ["O", 0.4432, 0.8968, 0.8209], ["Be", 0.9273, 0.5267, 0.8523], ["O", 0.8144, 0.1617, 0.6371], ["Sr", 0.2751, 0.7838, 0.9268], ["Be", 0.1782, 0.0093, 0.7568], ["O", 0.1796, 0.8367, 0.6337], ["Be", 0.5668, 0.4286, 0.7547], ["O", 0.1303, 0.9692, 0.7233], ["Be", 0.5798, 0.0007, 0.7008], ["Be", 0.6667, 0.1392, 0.6517], ["O", 0.5333, 0.2087, 0.9186], ["Be", 0.4392, 0.4969, 0.7285], ["Sr", 0.8465, 0.9518, 0.6729], ["Sr", 0.0561, 0.2741, 0.7679], ["O", 0.7244, 0.088, 0.8341], ["Sr", 0.6581, 0.679, 0.927], ["O", 0.9182, 0.9699, 0.8809], ["Be", 0.3862, 0.1248, 0.9332], ["O", 0.4696, 0.9792, 0.9623], ["Be", 0.8449, 0.5563, 0.7883], ["Be", 0.2075, 0.0267, 0.6954], ["Sr", 0.222, 0.481, 0.8594], ["O", 0.4324, 0.2556, 0.8117], ["O", 0.8773, 0.6353, 0.8652], ["Be", 0.0686, 0.5427, 0.7524], ["Be", 0.1624, 0.224, 0.7044], ["O", 0.5189, 0.5103, 0.6361], ["Be", 0.1541, 0.3423, 0.9287], ["O", 0.8626, 0.1622, 0.9642], ["O", 0.4702, 0.5079, 0.9626], ["Be", 0.6465, 0.3555, 0.9321], ["O", 0.0223, 0.8993, 0.7719], ["Be", 0.2659, 0.2231, 0.8029], ["O", 0.3194, 0.1348, 0.6345], ["Be", 0.2962, 0.9834, 0.6491], ["Be", 0.3798, 0.9234, 0.742], ["Be", 0.5075, 0.834, 0.6487], ["Sr", 0.1575, 0.7925, 0.8009], ["O", 0.2762, 0.7755, 0.7269], ["O", 0.6684, 0.1512, 0.6853], ["O", 0.5569, 0.8641, 0.6823], ["Be", 0.0338, 0.2189, 0.8262], ["O", 0.1525, 0.3209, 0.9639], ["Be", 0.7614, 0.8879, 0.8696], ["Be", 0.1701, 0.0109, 0.9506], ["O", 0.2311, 0.5578, 0.761], ["Be", 0.3404, 0.5261, 0.9493], ["O", 0.4373, 0.6382, 0.7194], ["O", 0.9613, 0.3139, 0.812], ["O", 0.0861, 0.6899, 0.6834], ["O", 0.3004, 0.9661, 0.6825], ["Be", 0.9791, 0.1325, 0.8857], ["O", 0.3198, 0.1479, 0.9641], ["O", 0.9424, 0.0553, 0.809], ["O", 0.4785, 0.2572, 0.7486], ["O", 0.8032, 0.6472, 0.635], ["O", 0.6851, 0.342, 0.636], ["O", 0.4735, 0.6259, 0.8648], ["Be", 0.9649, 0.8639, 0.7324], ["O", 0.7148, 0.82, 0.8371], ["O", 0.1935, 0.1452, 0.6795], ["O", 0.0061, 0.1908, 0.7088], ["Be", 0.0931, 0.6895, 0.6508], ["Sr", 0.6676, 0.0472, 0.9287], ["O", 0.977, 0.532, 0.7802], ["O", 0.0728, 0.5808, 0.8357], ["Be", 0.5683, 0.4157, 0.8073], ["Be", 0.5521, 0.7269, 0.696], ["O", 0.5978, 0.5062, 0.7239], ["O", 0.4592, 0.6497, 0.8047], ["O", 0.2018, 0.3106, 0.8163], ["Be", 0.9464, 0.6029, 0.7054], ["Be", 0.341, 0.2826, 0.7494], ["O", 0.666, 0.8469, 0.9627], ["Be", 0.6525, 0.6582, 0.6479], ["Sr", 0.5824, 0.3129, 0.869], ["O", 0.3149, 0.6432, 0.9647], ["Be", 0.3632, 0.5432, 0.7809], ["Be", 0.7891, 0.6385, 0.8369], ["O", 0.3197, 0.9872, 0.7648], ["O", 0.4263, 0.4569, 0.7646], ["Be", 0.2195, 0.8107, 0.6987], ["Be", 0.7366, 0.6099, 0.7046], ["O", 0.2738, 0.485, 0.9182], ["Be", 0.7985, 0.5034, 0.6505], ["O", 0.381, 0.0524, 0.8554]]}, "definitions": "The barrier for holes is the channel's valence edge less the insulator's, and that for electrons is the insulator's conduction edge less the channel's. By our own rule, the glass's valence edge passes over one filled level for every 20 anions, which in oxides usually puts it 0.2 to 0.7 eV under the highest, and with nitrogen can put it further. Its conduction edge passes over up to as many empty levels that are spread over fewer than ten atoms.", "run_times": ["r²SCAN and HSE06 on the channel's crystal (8 atoms): 8 s on 16 vCPUs (Intel Xeon).", "melt, quench and vibrations of the glass with PET-MAD, 6 runs (140 atoms): 1,829 to 1,855 s each on 4 vCPUs (Intel Xeon).", "r²SCAN relaxation of the glass in the DFT code, 6 runs (140 atoms): 88 to 543 s each on 16 vCPUs (AMD EPYC, Intel Xeon).", "levels of the glass in the DFT code, once with HSE06 and twice with dielectric-dependent PBE0, 6 runs (140 atoms): 239 to 446 s each on 16 vCPUs (AMD EPYC, Intel Xeon).", "melt and quench of the insulator on the channel with PET-MAD, 10 runs (310 atoms): 665 to 1,106 s each on 16 vCPUs (AMD EPYC, Intel Xeon).", "r²SCAN relaxation of the stack in the DFT code, 10 runs (406 atoms): 193 to 436 s each on 16 vCPUs (AMD EPYC, Intel Xeon)."]}